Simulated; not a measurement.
{"formula": "Fe2Ti3Nb(PO4)6", "space_group": "P1", "property": "relaxed structure and formation energy", "method": {"name": "r²SCAN+U (U = 2.5 eV on Fe and 1.4 eV on Ti)", "program": "dft", "known_error": "On oxides and halides with a U in our tests, it missed measured formation enthalpies by 0.03 eV per atom and volumes by 1% on average. Its competing phases and elements may have used any of our builds. Put on one zero, their energies agreed within 0.13 meV per atom in nine of ten, but about one magnetic run in fifty ended in another state."}, "notes": ["A learned potential took the relaxation's first steps, and DFT finished it. No distortion of lower symmetry was looked for, except any that an order of spins or orbitals brings, so the crystal may be unstable against one.", "The hull is built from a list of measured and predicted phases of these elements, in the same method. Most of those were relaxed by a learned potential and then loosely by DFT, which in a few left the potential's cell as it was.", "The energies of the metals with a U, and of O₂, F₂ and Cl₂, each have a shift that is fitted to measured formation enthalpies.", "A label such as Fe1 counts that element's sites, in the structure's order.", "Its gap is called direct or indirect in the zone of the magnetic cell, which is twice as large as the crystal's primitive cell and folds its bands.", "r²SCAN+U can choose the wrong magnetic order, or give one to a crystal that really has none.", "With a U, an order of the d orbitals can distort a crystal far more than it really does."], "caution": "Some of these results are doubtful; see the notes after them.", "values": {"formation_energy_eV_per_atom": -2.637, "energy_above_hull_meV_per_atom": 31, "band_gap_eV": 0.57, "gap_is_direct": true, "least_direct_gap_eV": 0.57, "density_g_per_cm3": 3.37, "volume_Å3_per_atom": 12.56, "magnetic_order": "antiferromagnetic", "kind_of_order_is_decided_in_this_method": false, "net_moment_μB_per_formula_unit": 0.0, "dimensions_of_bonding": 3, "is_polar": true, "nearest_neighbours_Å": {"P–O": 1.5, "Ti–O": 1.88, "Nb–O": 1.97, "Fe–O": 2.15}, "neighbours": {"Fe1": "6 O at 2.15 to 2.24 Å [FeO₆ octahedron, angles 75 to 106°]", "Fe2": "6 O at 2.20 to 2.29 Å", "Ti1 and Ti3": "6 O at 1.97 to 2.11 Å [TiO₆ octahedron, angles 79 to 100°]", "Ti2": "6 O at 1.88 to 2.04 Å [TiO₆ octahedron, angles 78 to 97°]", "Nb": "6 O (3 at 1.97, 2 at 2.06 and 1 at 2.08 Å) [NbO₆ octahedron, angles 82 to 98°]", "P1, P2, P3, P4, P5 and P6": "4 O at 1.50 to 1.56 Å", "O1, O5, O9, O13, O16, O17, O20, O21 and O24": "1 P at 1.50 to 1.54 Å and 1 Ti at 1.88 to 1.99 Å (P–O–Ti 152 to 156°)", "O2, O3, O7, O10, O14, O18, O19, O22 and O23": "1 P at 1.53 to 1.55 Å, 1 Ti at 2.02 to 2.11 Å and 1 Fe at 2.15 to 2.29 Å", "O4, O8 and O12": "1 P at 1.54 Å and 1 Nb at 1.97 Å (P–O–Nb 155°)", "O6, O11 and O15": "1 P at 1.56 Å, 1 Nb at 2.06 to 2.08 Å and 1 Fe at 2.21 to 2.25 Å"}, "shortest_distances_of_other_pairs_Å": {"Fe–Nb": 2.9, "Fe–Ti": 2.92}, "lowest_mixture_of_other_formulas": [{"formula": "TiPO4", "space_group": "Cmcm", "share_of_atoms": 0.389, "formation_energy_eV_per_atom": -2.883, "structure_is_from": "the Materials Project"}, {"formula": "TiNb(PO4)3", "space_group": "R3c", "share_of_atoms": 0.315, "formation_energy_eV_per_atom": -2.79, "structure_is_from": "the Materials Project"}, {"formula": "Fe3(PO4)2", "space_group": "P2_1/c", "share_of_atoms": 0.241, "formation_energy_eV_per_atom": -2.156, "structure_is_from": "the Materials Project"}, {"formula": "NbO(PO4)", "space_group": "P2_1/c", "share_of_atoms": 0.052, "formation_energy_eV_per_atom": -2.8, "structure_is_from": "the Materials Project"}, {"formula": "NbP", "space_group": "I4_1md", "share_of_atoms": 0.004, "formation_energy_eV_per_atom": -1.107, "structure_is_from": "the Materials Project"}], "energy_above_that_mixture_meV_per_atom": 31}, "structure": {"cell": {"a": 8.492, "b": 8.541, "c": 8.563, "alpha": 61.2, "beta": 61.34, "gamma": 61.36}, "sites": [["Fe", "1a", 0, 0, 0], ["Fe", "1a", 0.4993, 0.4986, 0.4956], ["Ti", "1a", 0.1428, 0.1442, 0.1428], ["Ti", "1a", 0.6448, 0.6446, 0.6452], ["Ti", "1a", 0.8611, 0.8579, 0.8581], ["Nb", "1a", 0.3588, 0.3579, 0.3567], ["P", "1a", 0.0407, 0.4583, 0.7557], ["P", "1a", 0.2543, 0.9486, 0.5434], ["P", "1a", 0.456, 0.7578, 0.036], ["P", "1a", 0.5481, 0.2522, 0.9506], ["P", "1a", 0.7574, 0.0387, 0.4582], ["P", "1a", 0.9481, 0.5441, 0.2534], ["O", "1a", 0.0088, 0.6122, 0.817], ["O", "1a", 0.0505, 0.2661, 0.9108], ["O", "1a", 0.0979, 0.9395, 0.7356], ["O", "1a", 0.1073, 0.4983, 0.3234], ["O", "1a", 0.1933, 0.986, 0.3862], ["O", "1a", 0.2351, 0.4391, 0.5934], ["O", "1a", 0.2617, 0.9127, 0.0467], ["O", "1a", 0.3247, 0.1072, 0.4976], ["O", "1a", 0.3903, 0.1904, 0.9883], ["O", "1a", 0.416, 0.7561, 0.5624], ["O", "1a", 0.437, 0.5963, 0.2294], ["O", "1a", 0.5028, 0.3214, 0.1088], ["O", "1a", 0.5056, 0.6856, 0.8793], ["O", "1a", 0.5671, 0.4133, 0.7594], ["O", "1a", 0.5952, 0.2331, 0.4389], ["O", "1a", 0.6107, 0.8207, 0.0025], ["O", "1a", 0.6847, 0.8808, 0.5089], ["O", "1a", 0.7417, 0.0945, 0.9429], ["O", "1a", 0.7555, 0.5628, 0.415], ["O", "1a", 0.8197, 0.0063, 0.6119], ["O", "1a", 0.8822, 0.5092, 0.6833], ["O", "1a", 0.9112, 0.0506, 0.2652], ["O", "1a", 0.9409, 0.7356, 0.0958], ["O", "1a", 0.9852, 0.3869, 0.193]], "relaxed_in": "r²SCAN+U (U = 2.5 eV on Fe and 1.4 eV on Ti)", "before_relaxation": {"source": "a calculated one from the Alexandria database", "space_group": "R3", "cell": {"a": 8.755, "c": 20.905}, "sites": [["Fe", "3a", 0, 0, 0], ["Fe", "3a", 0, 0, 0.4975], ["Ti", "3a", 0, 0, 0.142], ["Ti", "3a", 0, 0, 0.3539], ["Ti", "3a", 0, 0, 0.642], ["Nb", "3a", 0, 0, 0.8554], ["P", "9b", 0.0001, 0.7028, 0.7467], ["P", "9b", 0.0053, 0.2941, 0.2481], ["O", "9b", 0.0061, 0.8036, 0.8083], ["O", "9b", 0.0121, 0.1976, 0.3081], ["O", "9b", 0.0156, 0.8322, 0.4208], ["O", "9b", 0.0182, 0.1898, 0.9232], ["O", "9b", 0.1428, 0.4705, 0.854], ["O", "9b", 0.143, 0.6717, 0.3545], ["O", "9b", 0.1664, 0.6831, 0.7402], ["O", "9b", 0.1691, 0.4815, 0.2405]]}}, "notes_on_the_results": {"notes": ["The crystal's structure is within 0.1 Å of space group R3.", "The crystal's relaxation began in space group R3 with 36 atoms in the primitive cell, and didn't keep that symmetry.", "Through its 6 O, Fe1 shares faces with 2 Ti, and corners with 6 P. Through its 6 O, Fe2 shares faces with 1 Ti and 1 Nb, and corners with 6 P. Through its 6 O, each Ti shares a face with 1 Fe, and corners with 6 P. Through its 6 O, Nb shares a face with 1 Fe, and corners with 6 P. Through its 4 O, each P shares corners with 2 Fe, 3 Ti and 1 Nb.", "The formation energy is relative to Fe's fitted energy, Ti's fitted energy, bcc Nb, black P (measured enthalpies usually start from red P or else from white P, which lies higher) and O₂'s fitted energy.", "No other structure of this formula was found to lie lower.", "The magnetic order is undecided, since the lowest states are too close to rank with confidence.", "Occupations of the d shells' natural orbitals, out of 1 for each spin, with U = 2.5 eV on Fe and 1.4 eV on Ti: Fe2, majority 1.00 × 3, 0.99 × 2 and minority 0.99, 0.17, 0.07, 0.06, 0.01; Fe1, majority 1.00 × 2, 0.99 × 3 and minority 0.99, 0.09, 0.06 × 2, 0.02; Ti2, majority 0.27 × 2, 0.21, 0.17, 0.16 and minority 0.27, 0.26, 0.17 × 2, 0.13; Ti3, majority 0.92, 0.21 × 2, 0.11 × 2 and minority 0.20, 0.19, 0.10 × 2, 0.06. Other sites are left out.", "The electrons with a U may settle in several states, and this is the lowest that a search found in this cell. The orbitals with a U have less symmetry than the starting structure, and the atoms were free to follow.", "The crystal has moments on Nb, which has no U, and in our tests on such compounds the gap in r²SCAN+U was typically a third of HSE06's."]}, "run_times": {"relaxation_and_ground_state": ["The learned potential PET-OMat, first guess at the structure, which DFT may not use (36 atoms): 13 s on 4 vCPUs (AMD EPYC).", "r²SCAN+U single point, 32 runs: from 18 s (36 atoms, 3×3×3 k-mesh, spin-polarised) to 7.4 min (72 atoms, 18 k-points, spin-polarised, light settings) on 16 vCPUs (AMD EPYC), summing to 2.3 h.", "r²SCAN+U single point (72 atoms, 72 k-points, spin-polarised): 16 min on 32 vCPUs (AMD EPYC).", "r²SCAN+U search for the lowest filling of the orbitals, 2 runs (36 atoms, spin-polarised, light settings): 16 min (8 k-points) and 34 min (9 k-points) on 4 vCPUs (AMD EPYC).", "r²SCAN+U search for the lowest filling of the orbitals (72 atoms, 4 k-points, spin-polarised, light settings): 8.8 min on 16 vCPUs (AMD EPYC).", "r²SCAN+U single point, 16 runs (spin-polarised): from 89 s (36 atoms, 3×3×3 k-mesh, light settings) to 31 min (72 atoms, 18 k-points, light settings) on 16 vCPUs (AMD EPYC), summing to 3.1 h.", "r²SCAN+U single point (36 atoms, 192 k-points, spin-polarised): 37 min on 32 vCPUs (Intel Xeon).", "r²SCAN+U relaxation, 8 runs (spin-polarised): from 7.0 min (36 atoms, 48 k-points, 13 steps) to 36 min (36 atoms, 98 k-points, 21 steps) on 16 vCPUs (AMD EPYC), summing to 2.9 h.", "r²SCAN+U single point, with its SCF unconverged (36 atoms, 192 k-points, spin-polarised): 19 min on 16 vCPUs (AMD EPYC).", "r²SCAN+U relaxation, with its SCF unconverged (36 atoms, 108 k-points, spin-polarised): 15 min on 16 vCPUs (AMD EPYC).", "r²SCAN+U relaxation (36 atoms, 108 k-points, spin-polarised, 2 steps): 21 min on 32 vCPUs (AMD EPYC).", "r²SCAN+U single point with band energies, 2 runs (72 atoms, 72 k-points, spin-polarised): 6.1 min (bands at 51 k-points) and 7.8 min (bands at 108 k-points) on 16 vCPUs (AMD EPYC).", "Together these used 191 vCPU-hours."]}}